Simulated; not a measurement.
{"formula": "PdAu2Zn6", "space_group": "C2/m", "property": "electric field gradients and quadrupole couplings", "method": {"name": "r²SCAN", "program": "our DFT code", "known_error": "These runs use's own PAW data, which differ from the ground state's."}, "notes": ["The gradients are for atoms at rest. Vzz is the tensor's principal value of largest size. A coupling is the size of eQVzz/h, for the isotope's tabulated quadrupole moment Q (Stone, IAEA, INDC(NDS)-0833, 2021). A site's number counts its element's sites in the structure's order.", "Spin–orbit coupling is left out, which can move the gradients at and beside Au. In our tests it moved some heavy elements' by next to nothing, and Bi's in Bi₂Se₃ by over half."], "caution": "Some of these results are doubtful; see the notes after them.", "structure": {"cell": {"a": 8.978, "b": 3.74, "c": 8.435, "beta": 110.86}, "sites": [["Pd", "2a", 0, 0, 0], ["Au", "4i", 0.3282, 0, 0.4232], ["Zn", "4i", -0.0024, 0, 0.6695], ["Zn", "4i", 0.3329, 0, 0.1037], ["Zn", "4i", 0.3404, 0, 0.7876]], "relaxed_in": "r²SCAN", "starting_structure": "a calculated one from the Alexandria database"}, "values": {"sites": {"Pd": {"Vzz_1e21_V_per_m2": -3.22, "asymmetry": 0.06, "isotope": "105Pd", "quadrupole_coupling_size_MHz": 51.4, "highest_NQR_line_MHz": 15.4}, "Au": {"Vzz_1e21_V_per_m2": -9.51, "asymmetry": 0.33, "Vzz_axis": "at 82° to its shortest bond (to Zn)", "isotope": "197Au", "quadrupole_coupling_size_MHz": 126, "highest_NQR_line_MHz": 64.0}, "Zn1": {"Vzz_1e21_V_per_m2": -1.07, "asymmetry": 0.53, "isotope": "67Zn", "quadrupole_coupling_size_MHz": 3.16, "highest_NQR_line_MHz": 0.903}, "Zn2": {"Vzz_1e21_V_per_m2": -1.96, "asymmetry": 0.16, "isotope": "67Zn", "quadrupole_coupling_size_MHz": 5.77, "highest_NQR_line_MHz": 1.72}, "Zn3": {"Vzz_1e21_V_per_m2": 4.39, "asymmetry": 0.11, "isotope": "67Zn", "quadrupole_coupling_size_MHz": 12.9, "highest_NQR_line_MHz": 3.88}}}, "ground_state": {"method": "r²SCAN", "program": "our DFT code", "energy_above_hull_meV_per_atom": 8, "magnetic_order": "none"}, "notes_on_the_results": {"notes": ["By Löwdin's projections in our DFT code, Au's d orbitals hold 9.77 electrons, and dxy + dx²−y² − (dxz + dyz)/2 − dz² is 0.00, with z along the axis of Vzz. These counts move charge from anions to cations, so they compare only between sites with like neighbours, and to about 0.03 electron. A positive imbalance makes Vzz more positive, but uneven p orbitals, which aren't counted, often outweigh it.", "The gradient at Pd is what is left of large parts that cancel. In our repeats of gradients over 0.3 × 10²¹ V/m² that passed our other checks, our DFT code's and VASP's sizes differed by over a quarter at 3 of 36 sites of Pd.", "The gradient at Au is less sure than the known error says. Those of linear gold(I) were 11 to 38% too small, and those of square-planar gold(III) up to 1.9 mm/s off, most of all where the measured one is near zero.", "At Pd, Zn1, Zn2 and Zn3, a coarser mesh of k-points may change the gradient by up to a quarter, or by 0.04 × 10²¹ V/m² where it is small."]}, "run_times": {"this_property": ["Our DFT code, r²SCAN single point with electric field gradients (9 atoms, 3,388 k-points): 31 s on 16 vCPUs (Intel Xeon).", "Our DFT code, r²SCAN single point with electric field gradients on a coarser k-mesh as a check (9 atoms, 1,512 k-points): 49 s on 4 vCPUs (Intel Xeon).", "Our DFT code, r²SCAN single point (9 atoms, 675 k-points): 18 s on 16 vCPUs (AMD EPYC).", "Together these used 16 vCPU-minutes."]}}